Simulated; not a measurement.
{"formula": "Ba2Ag3Sb5", "space_group": "C2/c", "property": "electric field gradients and quadrupole couplings", "method": {"name": "r²SCAN+rVV10", "program": "dft", "known_error": "In our tests on 74 crystals, 83 quadrupole couplings of various elements lay typically 10% from the measured ones, and within 25% four times in five, though small ones can be far off."}, "notes": ["The gradients are for atoms at rest. Vzz is the tensor's principal value of largest size. A coupling is the size of eQVzz/h, for the isotope's tabulated quadrupole moment Q (Stone, IAEA, INDC(NDS)-0833, 2021). A site's number counts its element's sites in the structure's order.", "Spin–orbit coupling is left out, which can move the gradients at and beside Sb. In our tests it moved some heavy elements' by next to nothing, and Bi's in Bi₂Se₃ by over half."], "caution": "Some of these results are doubtful; see the notes after them.", "values": {"sites": {"Ba": {"Vzz_1e21_V_per_m2": -1.68, "asymmetry": 0.17, "isotope": "137Ba", "quadrupole_coupling_size_MHz": 9.58, "highest_NQR_line_MHz": 4.81}, "Ag1": {"Vzz_1e21_V_per_m2": -0.47, "asymmetry": 0.13}, "Ag2": {"Vzz_1e21_V_per_m2": -3.5, "asymmetry": 0.58}, "Sb1": {"Vzz_1e21_V_per_m2": -34.6, "asymmetry": 0.78, "Vzz_axis": "at 65° to its shortest bond (to Ag)", "isotope": "121Sb", "quadrupole_coupling_size_MHz": 454, "highest_NQR_line_MHz": 125}, "Sb2": {"Vzz_1e21_V_per_m2": -24.4, "asymmetry": 0.18, "Vzz_axis": "at 58° to its shortest bond (to Ag)", "isotope": "121Sb", "quadrupole_coupling_size_MHz": 320, "highest_NQR_line_MHz": 95.3}, "Sb3": {"Vzz_1e21_V_per_m2": -26.2, "asymmetry": 0.55, "Vzz_axis": "at 46° to its shortest bond (to Ag)", "isotope": "121Sb", "quadrupole_coupling_size_MHz": 343, "highest_NQR_line_MHz": 97.8}, "Sb4": {"Vzz_1e21_V_per_m2": 22.4, "asymmetry": 0.22, "Vzz_axis": "towards a neighbouring Sb", "isotope": "121Sb", "quadrupole_coupling_size_MHz": 294, "highest_NQR_line_MHz": 87.2}}}, "structure": {"cell": {"a": 12.945, "b": 14.52, "c": 7.258, "beta": 122.66}, "sites": [["Ba", "8f", 0.2393, 0.1283, 0.2543], ["Ag", "4e", 0, 0.0194, 0.25], ["Ag", "8f", 0.1244, 0.3782, 0.0948], ["Sb", "4e", 0, 0.2796, 0.25], ["Sb", "4e", 0, 0.4889, 0.25], ["Sb", "4e", 0, 0.7518, 0.25], ["Sb", "8f", 0.1265, 0.11, 0.652]], "relaxed_in": "r²SCAN+rVV10", "starting_structure": "a calculated one from the Alexandria database"}, "ground_state": {"method": "r²SCAN+rVV10", "program": "dft", "energy_above_hull_meV_per_atom": 96, "magnetic_order": "none"}, "notes_on_the_results": {"notes": ["By Löwdin's projections, Sb1's p orbital along the axis of Vzz holds 1.39 electrons, and the two across it 1.05 each on average; Sb2's p orbital along the axis of Vzz holds 1.40 electrons, and the two across it 1.13 each on average; Sb3's p orbital along the axis of Vzz holds 1.36 electrons, and the two across it 1.03 each on average. These counts move charge from anions to cations, so they compare only between sites with like neighbours, and to about 0.03 electron. In our tests such counts followed large changes of a gradient, but not always those of about 10%.", "At Ba, Ag1 and Ag2, a coarser mesh of k-points may change the gradient by up to a quarter, or by 0.04 × 10²¹ V/m² where it is small."]}, "run_times": {"this_property": ["r²SCAN+rVV10 single point with electric field gradients, 2 runs (20 atoms): 73 s (360 k-points) and 2.0 min (168 k-points) on 16 vCPUs (Intel Xeon).", "r²SCAN+rVV10 single point (20 atoms, 168 k-points): 32 s on 16 vCPUs (AMD EPYC).", "Together these used 60 vCPU-minutes."]}}